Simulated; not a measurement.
{"formula": "Ba3LaPt2O9", "space_group": "C2/c", "property": "relaxed structure and formation energy", "method": {"name": "r²SCAN", "program": "our DFT code", "known_error": "On oxides and halides in our tests, it missed measured formation enthalpies by 0.07 eV per atom and volumes by 1% on average. Its competing phases and elements may have used any of our builds. Put on one zero, their energies agreed within 0.13 meV per atom in nine of ten, but about one magnetic run in fifty ended in another state."}, "notes": ["A learned potential took the relaxation's first steps, and DFT finished it. No distortion of lower symmetry was looked for, except any that an order of spins or orbitals brings, so the crystal may be unstable against one.", "The values with spin–orbit coupling rest on a further run, with no atom moved and the spins started along c. All the others leave it out. In our tests on six compounds, our DFT code and VASP differed by 0.01 eV per atom on average in the coupling's effect on the formation energy.", "The hull is built from a list of measured and predicted phases of these elements, in the same method. Most of those were relaxed by a learned potential and then loosely by DFT, which in a few left the potential's cell as it was.", "In our tests the cohesive energies of 22 transition metals missed by 0.4 eV per atom on average, and a compound carries its elements' errors in proportion.", "The states at the Fermi level are averaged over about 0.1 eV.", "A label such as Ba1 counts that element's sites, in the structure's order.", "The formation energy is relative to bcc Ba, double hcp La, fcc Pt and O₂ molecules.", "Our list of phases has no other structure of this formula, so none was compared.", "Without a U, r²SCAN can turn an insulating oxide or halide with moments into a metal.", "r²SCAN can give a metal moments that are too large, or that the real one lacks, and can choose the wrong order."], "caution": "Some of these results are doubtful; see the notes after them.", "values": {"formation_energy_eV_per_atom": -2.19, "energy_above_hull_meV_per_atom": 1, "cohesive_energy_eV_per_atom": 5.32, "band_gap_eV": 0.0, "states_at_fermi_level_per_eV_per_atom": 0.4, "unenhanced_sommerfeld_coefficient_mJ_per_K2_per_mol_of_atoms": 0.95, "density_g_per_cm3": 7.62, "volume_Å3_per_atom": 15.76, "magnetic_order": "ferromagnetic", "kind_of_order_is_decided_in_this_method": false, "net_moment_μB_per_formula_unit": 1.0, "formation_energy_with_spin_orbit_eV_per_atom": -2.214, "band_gap_with_spin_orbit_eV": 0.0, "states_at_fermi_level_with_spin_orbit_per_eV_per_atom": 0.38, "dimensions_of_bonding": 3, "is_polar": false, "nearest_neighbours_Å": {"Pt–O": 1.96, "La–O": 2.31, "Ba–O": 2.71}, "neighbours": {"Ba1": "10 O at 2.71 to 3.07 Å [2 more O at 3.61 Å]", "Ba2": "11 O at 2.78 to 3.39 Å [1 more O at 3.55 Å]", "La": "6 O (2 at 2.31, 2 at 2.33 and 2 at 2.34 Å) [LaO₆ octahedron, angles 87 to 93°]", "Pt": "6 O at 1.96 to 2.07 Å [PtO₆ octahedron, angles 80 to 96°]", "O1": "2 Pt at 2.07 Å (83° apart) and 4 Ba at 3.01 Å", "O2": "1 Pt at 1.96 Å, 1 La at 2.31 Å and 4 Ba at 2.78 to 3.30 Å", "O3 and O5": "1 Pt at 1.96 to 1.97 Å, 1 La at 2.33 to 2.34 Å and 3 Ba at 2.71 to 3.15 Å", "O4": "2 Pt at 2.04 and 2.05 Å (84° apart) and 4 Ba at 2.78 to 3.39 Å"}, "shortest_distances_of_other_pairs_Å": {"Pt–Pt": 2.74, "Ba–Pt": 3.54, "Ba–La": 3.74, "Ba–Ba": 3.98}, "lowest_mixture_of_other_formulas": [{"formula": "Ba2LaPtO6", "space_group": "Fm-3m", "share_of_atoms": 0.667, "formation_energy_eV_per_atom": -2.417, "structure_is_by_analogy": true}, {"formula": "BaPtO3", "space_group": "P6_3cm", "share_of_atoms": 0.333, "formation_energy_eV_per_atom": -1.738, "structure_is_by_analogy": true}], "energy_above_that_mixture_meV_per_atom": 1}, "structure": {"cell": {"a": 5.999, "b": 10.293, "c": 15.336, "beta": 93.41}, "sites": [["Ba", "4e", 0, 0.0101, 0.25], ["Ba", "8f", 0.0137, 0.3343, 0.5957], ["La", "4a", 0, 0, 0], ["Pt", "8f", 0.0266, 0.3357, 0.1618], ["O", "4e", 0, 0.4858, 0.25], ["O", "8f", 0.0496, 0.177, 0.0919], ["O", "8f", 0.1802, 0.4091, 0.4299], ["O", "8f", 0.2183, 0.2634, 0.2656], ["O", "8f", 0.2176, 0.0895, 0.8948]], "relaxed_in": "r²SCAN", "before_relaxation": {"source": "a guess, made by putting other elements into another crystal's structure, and relaxing or resizing it with learned potentials", "space_group": "C2/c", "cell": {"a": 6.02, "b": 10.307, "c": 15.287, "beta": 93.5}, "sites": [["Ba", "4e", 0, 0.0095, 0.25], ["Ba", "8f", 0.0135, 0.3338, 0.5932], ["La", "4a", 0, 0, 0], ["Pt", "8f", 0.0268, 0.3354, 0.1618], ["O", "4e", 0, 0.4845, 0.25], ["O", "8f", 0.0538, 0.1786, 0.0907], ["O", "8f", 0.1802, 0.4082, 0.4302], ["O", "8f", 0.2181, 0.2632, 0.266], ["O", "8f", 0.2195, 0.0876, 0.8945]]}}, "notes_on_the_results": {"notes": ["Through its 10 O, Ba1 shares faces with 6 Ba and 4 Pt, edges with 2 La and 2 Pt, and corners with 8 Ba. Through its 11 O, Ba2 shares faces with 5 Ba, 2 La and 3 Pt, edges with 2 Ba, 1 La and 1 Pt, and corners with 7 Ba and 3 Pt. Through its 6 O, La shares faces with 4 Ba, edges with 4 Ba, and corners with 6 Pt. Through its 6 O, Pt shares faces with 5 Ba and 1 Pt, edges with 2 Ba, and corners with 3 Ba and 3 La.", "The relaxed crystal is itself among the listed phases, one built by analogy with a form of Ba₃LaIr₂O₉.", "The magnetic order is undecided, since a rougher run with opposed spins, which are slight within the atomic spheres, ended near or below parallel spins and wasn't followed up.", "Any gap is under 0.05 eV. Its Fermi level lies about 0.2 eV below a gap of about 2.5 eV, with 2 holes between them for every 30 atoms.", "Spin–orbit coupling takes its largest spin moment from 0.17 to 0.11 μB."]}, "run_times": {"relaxation_and_ground_state": ["The learned potential PET-MAD, first guess at the structure, which DFT may not use (30 atoms): 11 s on 4 vCPUs (AMD EPYC).", "Our DFT code, r²SCAN single point, 15 runs: from 14 s (30 atoms, 24 k-points, spin-polarised) to 67 s (30 atoms, 243 k-points, spin-polarised) on 16 vCPUs (AMD EPYC), summing to 8.1 min.", "Our DFT code, r²SCAN relaxation (30 atoms, 96 k-points, spin-polarised, 5 steps): 66 s on 16 vCPUs (AMD EPYC).", "Our DFT code, r²SCAN single point with band energies, 2 runs (30 atoms, 243 k-points, spin-polarised): 74 s (bands at 46 k-points) and 2.1 min (bands at 163 k-points) on 16 vCPUs (AMD EPYC).", "Our DFT code, r²SCAN single point with density of states (30 atoms, 42 k-points, 336-point k-mesh for the density of states, spin-polarised): 92 s on 16 vCPUs (AMD EPYC).", "Our DFT code, r²SCAN+SOC single point with density of states (30 atoms, 42 k-points, 336-point k-mesh for the density of states): 24 min on 16 vCPUs (AMD EPYC).", "Together these used 10 vCPU-hours."]}}